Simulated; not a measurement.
{"formula": "CoP4O11", "space_group": "P2_1/c", "property": "Bader charges", "method": {"name": "r²SCAN+U (U = 2.3 eV on Co), with Bader's analysis of the density", "program": "our DFT code", "known_error": "In our tests on over 100 crystals, our DFT code's and VASP's mean charges of an element differed by 0.01 e in the median, and by about 0.3 e at most, in perchlorates, where our DFT code's match a calculation with all the electrons."}, "notes": ["Sites are numbered by element in the order of the structure's list, and are given only where an element's atoms differ by 0.05 e or more.", "A Bader charge is not an oxidation state: in a salt it's usually smaller, and in an alloy it also counts how the atoms share the space.", "Our own script averages the atoms' charges, and gives any maximum of the density on a bond between two like atoms of a non-metal or metalloid to those atoms.", "The remaining notes are on the crystal's structure and ground state.", "A crystal with this formula and space group has been made, but this one began from another, predicted structure, and needn't have the same arrangement of atoms.", "In our tests on oxides, the gap in r²SCAN with a U missed measured ones by 0.5 eV on average, and was about as often too wide as too narrow.", "r²SCAN+U can choose the wrong magnetic order, or give one to a crystal that really has none."], "caution": "The crystal's structure or ground state is in some doubt; see the notes after the results.", "values": {"mean_charges_e": {"Co": 1.58, "P": 3.87, "O": -1.55}, "charges_of_unlike_sites_e": {"O1": -1.53, "O2": -1.53, "O3": -1.6, "O4": -1.52, "O5": -1.6, "O6": -1.52, "O7": -1.52, "O8": -1.5, "O9": -1.59, "O10": -1.59, "O11": -1.59}, "mean_basin_volumes_Å3": {"Co": 9.3, "P": 3.0, "O": 16.4}}, "structure": {"cell": {"a": 8.134, "b": 12.372, "c": 11.05, "beta": 130.53}, "sites": [["Co", "4e", 0.0101, 0.0334, 0.2375], ["P", "4e", 0.0004, 0.211, 0.6031], ["P", "4e", 0.3386, 0.503, 0.6559], ["P", "4e", 0.352, 0.1495, 0.598], ["P", "4e", 0.3512, 0.6674, 0.2347], ["O", "4e", -0.0001, 0.1014, 0.6542], ["O", "4e", 0.0409, 0.1916, 0.1945], ["O", "4e", 0.1653, 0.2159, 0.5668], ["O", "4e", 0.2051, 0.532, 0.6978], ["O", "4e", 0.2252, 0.7338, 0.0768], ["O", "4e", 0.2203, 0.6022, 0.2532], ["O", "4e", 0.2534, 0.0132, 0.992], ["O", "4e", 0.2929, 0.0774, 0.4709], ["O", "4e", 0.468, 0.093, 0.7628], ["O", "4e", 0.4787, 0.1035, 0.2609], ["O", "4e", 0.4854, 0.742, 0.868]], "relaxed_in": "r²SCAN+U (U = 2.3 eV on Co)", "starting_structure": "a calculated one from the Alexandria database"}, "ground_state": {"method": "r²SCAN+U", "program": "our DFT code", "energy_above_hull_meV_per_atom": 0, "magnetic_order": "antiferromagnetic", "kind_of_order_is_decided_in_this_method": false}, "notes_on_the_results": {"notes": ["The basins leave out 4% of the cell, where the density is under 0.001 electrons per bohr³.", "The remaining notes are on the crystal's structure and ground state.", "The magnetic order is undecided, since the lowest states are too close to rank with confidence."]}, "run_times": {"this_property": ["Our DFT code, r²SCAN+U single point with Bader charges (64 atoms, 63 k-points, spin-polarised): 8.0 min on 16 vCPUs (Intel Xeon)."]}}